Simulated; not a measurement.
{"formula": "MnAuZn2", "space_group": "F-43m", "property": "magnetic ground state among collinear orders", "method": {"name": "r²SCAN", "program": "dft", "known_error": "On metals of V to Ni other than oxides and halides in our tests, it told rightly whether a magnet has a net moment or is an antiferromagnet in 82 of 96, made strong magnets' net moments 14% too large on average, and gave moments to 13 of 22 that have no magnetic order. Its competing phases and elements may have used any of our builds. Put on one zero, their energies agreed within 0.13 meV per atom in nine of ten, but about one magnetic run in fifty ended in another state."}, "notes": ["The moments are spins alone, and a site's is that within a sphere whose radius is about 0.4 of its atom's shortest bond.", "A label such as Zn1 counts that element's sites, in the structure's order.", "The values with spin–orbit coupling rest on a further run, with no atom moved and the spins started along c. All the others leave it out.", "Moments that are too large can reverse the polarisation's sign, as they do in iron.", "In our tests r²SCAN made most magnetic metals' net moments too large, a few by over half. A weak moment can be several times too large, and even a large one may not be real."], "caution": "Some of these results are doubtful; see the notes after them.", "values": {"magnetic_order": "ferromagnetic", "kind_of_order_is_decided_in_this_method": true, "net_moment_μB_per_formula_unit": 3.95, "magnetisation_T": 0.76, "site_moments_μB": {"Mn": 3.95, "Au": 0.05, "Zn1": -0.05, "Zn2": -0.04}, "spin_polarisation_at_fermi_level_percent": -25, "with_spin_orbit": {"sizes_of_spin_moments_μB": {"Mn": 3.94}, "net_spin_moment_μB_per_formula_unit": 3.92}, "without_it_on_the_same_k_points": {"sizes_of_spin_moments_μB": {"Mn": 3.94}, "net_spin_moment_μB_per_formula_unit": 3.91}, "list_of_orders": [{"order": "parallel spins", "energy_meV_per_magnetic_atom": 0}, {"order": "spins opposed in 1/4 of the Mn–Mn pairs at 4.40 Å and half at 6.22 Å", "energy_meV_per_magnetic_atom": 19.7}, {"order": "spins opposed in 2/3 of the Mn–Mn pairs at 4.40 Å and none at 6.22 Å", "energy_meV_per_magnetic_atom": 88}, {"order": "spins opposed in half of the Mn–Mn pairs at 4.40 Å and all at 6.22 Å", "energy_meV_per_magnetic_atom": 144}]}, "structure": {"cell": {"a": 6.22}, "sites": [["Mn", "4a", 0, 0, 0], ["Au", "4c", 0.25, 0.25, 0.25], ["Zn", "4b", 0.5, 0.5, 0.5], ["Zn", "4d", 0.75, 0.75, 0.75]], "relaxed_in": "r²SCAN", "starting_structure": "a calculated one from the Open Quantum Materials Database"}, "ground_state": {"method": "r²SCAN", "program": "dft", "energy_above_hull_meV_per_atom": 44}, "notes_on_the_results": {"notes": ["By their coarse meshes of k-points, the list's energies can be several meV off.", "The polarisation is averaged over about 0.1 eV, and is negative since it favours the minority spin.", "This is the lowest state found from five collinear starts. The list's distances and energies, per Mn, are from rougher runs with fewer k-points, on the structure relaxed from parallel spins. With the two compared states relaxed and with the full k-points, the best other state lies 13.2 meV per Mn higher. The best other state turns over less often than the simplest orders do, as with two layers up and two down, or unevenly, as with one spin in four. Against parallel spins, the lowest of the simplest lies at +88 meV per Mn in the rougher runs. The list leaves out further states, from +167 up."]}}